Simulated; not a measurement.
{"formula": "Tl2RaO2", "space_group": "R-3m", "property": "electric field gradients and quadrupole couplings", "method": {"name": "r²SCAN+rVV10", "program": "dft", "known_error": "In our tests on 74 crystals, 83 quadrupole couplings of various elements lay typically 10% from the measured ones, and within 25% four times in five, though small ones can be far off."}, "notes": ["The gradients are for atoms at rest. Vzz is the tensor's principal value of largest size. A coupling is the size of eQVzz/h, for the isotope's tabulated quadrupole moment Q (Stone, IAEA, INDC(NDS)-0833, 2021).", "Spin–orbit coupling is left out, which can move the gradients at and beside Tl. In our tests it moved some heavy elements' by next to nothing, and Bi's in Bi₂Se₃ by over half.", "We haven't compared a gradient at Tl and Ra with measurement, so the known error doesn't cover it.", "The remaining notes are on the crystal's structure and ground state.", "Nearly all the compounds of Ra from which the hull is built are copies of like elements' compounds, so a missing competing phase is likelier than usual.", "The gap in r²SCAN+rVV10 is typically 20 to 30% too narrow, by our tests.", "With spin–orbit coupling a gap in r²SCAN+rVV10 is usually too narrow, so it needn't be nearer the real one than the gap without."], "structure": {"cell": {"a": 3.819, "c": 27.429}, "sites": [["Tl", "6c", 0, 0, 0.2209], ["Ra", "3a", 0, 0, 0], ["O", "6c", 0, 0, 0.3933]], "relaxed_in": "r²SCAN+rVV10", "starting_structure": "a guess, made by putting other elements into another crystal's structure, with its cell estimated from like compounds, by learned potentials and a fit to DFT's volumes"}, "values": {"sites": {"Tl": {"Vzz_1e21_V_per_m2": -7.7, "asymmetry": 0.0}, "Ra": {"Vzz_1e21_V_per_m2": -23.9, "asymmetry": 0.0}, "O": {"Vzz_1e21_V_per_m2": -1.1, "asymmetry": 0.0, "Vzz_axis": "along c", "isotope": "17O", "quadrupole_coupling_size_MHz": 0.679, "highest_NQR_line_MHz": 0.204}}}, "ground_state": {"method": "r²SCAN+rVV10", "program": "dft", "energy_above_hull_meV_per_atom": 14, "magnetic_order": "none"}, "notes_on_the_results": {"notes": ["By Löwdin's projections, O's p orbital along the axis of Vzz holds 1.65 electrons, and the two across it 1.62 each on average. These counts move charge from anions to cations, so they compare only between sites with like neighbours, and to about 0.03 electron. In our tests an imbalance of under 0.2 electron followed the gradient poorly."]}, "run_times": {"this_property": ["r²SCAN+rVV10 single point with electric field gradients (5 atoms, 432 k-points): 13 s on 4 vCPUs (Intel Xeon).", "r²SCAN+rVV10 single point (5 atoms, 432 k-points): 12 s on 4 vCPUs (Intel Xeon).", "Together these used 1.7 vCPU-minutes."]}}